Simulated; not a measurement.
{"formula": "SrS", "space_group": "Fm-3m", "property": "the optical frequencies, with the atoms that move in each", "method": {"name": "lattice dynamics at Γ, starting from the crystal as relaxed in PBEsol", "program": "our DFT code", "run_in": "PBEsol", "as_run": ["Our DFT code calculated the vibrations at Γ by perturbation theory in PBEsol, for the relaxed crystal."], "in_general": "The harmonic frequencies at the zone centre of the primitive cell are calculated in the ground state's own method and magnetic order, for a metal or an insulator. They leave out the longitudinal shift, anharmonicity and the rest of the zone, so they can't show that a crystal is stable. Against 15 or more crystals' measurements, r²SCAN's and HSE06's highest frequency was typically 2 or 3% off, more if soft. Our DFT code gives the force constants, or VASP the forces on displaced atoms, from which our own scripts take them. The scripts impose the crystal's symmetry and the acoustic sum rule, and find the modes."}, "notes": ["Our DFT code calculated the vibrations at Γ by perturbation theory in PBEsol, for the relaxed crystal."], "structure": {"cell": {"a": 5.97}, "sites": [["Sr", "4a", 0, 0, 0], ["S", "4b", 0.5, 0.5, 0.5]], "relaxed_in": "PBEsol", "starting_structure": "a measured one from the Crystallography Open Database"}, "values": {"lowest_optical_vibration_at_Γ_in_cm⁻¹": 184, "highest_vibration_at_Γ_without_the_longitudinal_shift_in_cm⁻¹": 184}, "notes_on_the_results": {"notes": ["Optical vibrations at Γ in cm⁻¹: 184 (×3). Its kinetic energy is 73% S and 27% Sr. In a polar crystal these are the transverse frequencies.", "Each element's frequency in cm⁻¹, if one of its atoms moved in every primitive cell, all in step, with the other atoms held, as a root mean square over sites and directions: Sr 95 and S 158. The root mean square of all the frequencies at Γ, with the three acoustic ones as zero, is 130 cm⁻¹."]}, "run_times": {"this_calculation": ["Our DFT code, PBEsol DFPT Γ-point phonons with their ground state (2 atoms, 7×7×7 k-mesh): 2 s on 4 vCPUs (Intel Xeon)."]}}